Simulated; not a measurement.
{"formula": "K3NaTe2O8", "space_group": "P-3m1", "property": "spin–orbit splittings at the band edges", "method": {"name": "r²SCAN with spin–orbit coupling", "program": "dft", "known_error": "In our tests on 11 semiconductors with no atom heavier than tellurium, r²SCAN's split-off energies were typically 5% under the measured ones (in Carrier and Wei, arXiv:cond-mat/0403409), while its gaps are usually too narrow, and its spin splittings have had only one test against measurement (Sakano et al., arXiv:1205.3005)."}, "notes": ["The bands, and so the gap, were made self-consistent with spin–orbit coupling, with no atom moved.", "The crystal has an inversion, which with time reversal keeps every level twofold, so no band's spins are split.", "The remaining notes are on the crystal's structure and ground state.", "The gap in r²SCAN is typically 20 to 30% too narrow, by our tests."], "values": {"r²SCAN_gap_without_the_coupling_eV": 3.3, "r²SCAN_gap_with_the_coupling_eV": 3.31, "valence_top_at": "Γ", "conduction_bottom_at": "Γ", "valence_spin_splitting_meV": 0, "valence_spin_splitting_coefficient_α_eV_Å": 0, "conduction_spin_splitting_meV": 0, "conduction_spin_splitting_coefficient_α_eV_Å": 0}, "structure": {"cell": {"a": 6.04, "c": 7.685}, "sites": [["K", "1a", 0, 0, 0], ["K", "2d", "1/3", "2/3", 0.3512], ["Na", "1b", 0, 0, 0.5], ["Te", "2d", "1/3", "2/3", 0.7898], ["O", "2d", "1/3", "2/3", 0.0251], ["O", "6i", 0.1722, 0.8278, 0.6997]], "relaxed_in": "r²SCAN", "starting_structure": "a calculated one, made by putting other elements into a structure from the Materials Project or the Crystallography Open Database and relaxing it with the learned potential PET-OMat"}, "ground_state": {"method": "r²SCAN", "program": "dft", "energy_above_hull_meV_per_atom": 50, "magnetic_order": "none"}, "notes_on_the_results": {"notes": ["Without the coupling, neither edge is a threefold level that lies clear of the other bands, so no split-off energy is given."]}, "run_times": {"this_property": ["r²SCAN+SOC single point with band energies (14 atoms, 36 k-points, with a search for the band edges over many further k-points): 5 s on 16 vCPUs (AMD EPYC)."]}}